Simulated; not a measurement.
{"formula": "CuClF4", "space_group": "P2/c", "property": "orbital make-up of the electronic states", "method": {"name": "r²SCAN+rVV10, with Löwdin's projections of the states", "program": "our DFT code", "known_error": "In our tests on 61 crystals, our DFT code and VASP agreed within 0.05 eV on a centre and 1 point on a share nine times in ten, but another choice of orbitals often changes a share by 10 to 60% of itself, and typically moves a centre by 0.1 eV, or by 0.3 for an early metal's d and 0.7 for a metal's p."}, "notes": ["Our DFT code projects the states on free atoms' orbitals, made orthogonal by Löwdin's method, and our own script averages over energy, so counts and shares are approximate.", "A shell's centre is the mean energy of the middle 80% of its filled states, over all its element's atoms, and its marks are the means around their 10% and 90% points. Its count includes its share of the bonds, so a formally empty shell has one too.", "What a shell has below the lowest energy that is counted, as in the 2s bands of N, O and F, is left out, so its count can be short.", "Energies are from the valence-band top, and states are counted down to −12 eV. A shell may have gaps between its marks, so its centre is a mean and needn't be a level. Weight in a distant band can pull a mark far out, and the centre too.", "The shares of the highest filled and the lowest empty state are means over any states that are degenerate with them. Those within 0.3 eV can differ, since a flatter band nearby can outweigh that state.", "The rest of the states lies in shells that aren't named, such as most elements' outer s, or in no orbital, as between the atoms. Most metals' empty p shells aren't projected on, so their neighbours' counts and shares take in part of that weight.", "The remaining notes are on the crystal's structure and ground state.", "Without a U, the gap in r²SCAN+rVV10 of a compound with moments on an open d shell can be several times too narrow.", "r²SCAN+rVV10 can choose the wrong magnetic order, or give one to a crystal that really has none."], "values": {"filled_shells": {"Cu 3d": {"electrons_per_atom": 8.8, "centre_eV": -3.98, "lower_mark_eV": -6.3, "upper_mark_eV": -1.8}, "Cl 3p": {"electrons_per_atom": 4.4, "centre_eV": -1.69, "lower_mark_eV": -6.3, "upper_mark_eV": 0.0}, "F 2p": {"electrons_per_atom": 5.5, "centre_eV": -3.72, "lower_mark_eV": -6.2, "upper_mark_eV": -1.7}}, "shares_within_0.3_eV_of_the_valence_band_top_percent": {"Cl 3p": 75, "F 2p": 18, "Cu 3d": 5, "the rest": 1}, "shares_within_0.3_eV_of_the_conduction_band_bottom_percent": {"Cu 3d": 52, "F 2p": 36, "Cl 3p": 10, "the rest": 2}, "shares_of_the_highest_filled_state_percent": {"Cl 3p": 81, "F 2p": 18, "Cu 3d": 1}, "shares_of_the_lowest_empty_state_percent": {"Cu 3d": 49, "F 2p": 34, "Cl 3p": 14, "the rest": 3}}, "structure": {"cell": {"a": 6.152, "b": 5.967, "c": 5.025, "beta": 110.21}, "sites": [["Cu", "2e", 0, 0.1181, 0.25], ["Cl", "2f", 0.5, 0.3264, 0.25], ["F", "4g", 0.1795, 0.1029, 0.64], ["F", "4g", 0.1844, 0.3508, 0.1736]], "relaxed_in": "r²SCAN+rVV10", "starting_structure": "a calculated one from the Alexandria database"}, "ground_state": {"method": "r²SCAN+rVV10", "program": "our DFT code", "energy_above_hull_meV_per_atom": 88, "magnetic_order": "antiferromagnetic"}, "notes_on_the_results": {"notes": ["The remaining notes are on the crystal's structure and ground state.", "The crystal's relaxation began in space group P-1 with 12 atoms in the primitive cell, and ended within 0.03 Å of the higher symmetry of space group P2/c."]}, "run_times": {"this_property": ["Our DFT code, r²SCAN+rVV10 single point with density of states (24 atoms, 90 k-points, 550-point k-mesh for the density of states, spin-polarised): 3.9 min on 16 vCPUs (Intel Xeon)."]}}